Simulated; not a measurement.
{"formula": "CsRb3K2Bi2", "space_group": "P3m1", "property": "Bader charges", "method": {"name": "r²SCAN+rVV10, with Bader's analysis of the density", "program": "our DFT code", "known_error": "In our tests on over 100 crystals, our DFT code's and VASP's mean charges of an element differed by 0.01 e in the median, and by about 0.3 e at most, in perchlorates, where our DFT code's match a calculation with all the electrons."}, "notes": ["A Bader charge is not an oxidation state: in a salt it's usually smaller, and in an alloy it also counts how the atoms share the space.", "Our own script averages the atoms' charges, and gives any maximum of the density on a bond between two like atoms of a non-metal or metalloid to those atoms.", "The values leave out spin–orbit coupling.", "The remaining notes are on the crystal's structure and ground state.", "Without spin–orbit coupling, the gap in r²SCAN+rVV10 of a compound of Pb, Bi or Po can be far wider than the real one, as it is in PbTe and Bi₂Te₃.", "With spin–orbit coupling a gap in r²SCAN+rVV10 is usually too narrow, so it needn't be nearer the real one than the gap without."], "values": {"mean_charges_e": {"Cs": 0.6, "Rb": 0.67, "K": 0.69, "Bi": -1.99}, "mean_basin_volumes_Å3": {"Cs": 46.9, "Rb": 36.6, "K": 28.6, "Bi": 84.1}}, "structure": {"cell": {"a": 6.244, "c": 11.581}, "sites": [["Cs", "1a", 0, 0, 0], ["Rb", "1a", 0, 0, 0.3314], ["Rb", "1b", "1/3", "2/3", 0.4973], ["Rb", "1b", "1/3", "2/3", 0.8295], ["K", "1c", "2/3", "1/3", 0.1719], ["K", "1c", "2/3", "1/3", 0.6565], ["Bi", "1a", 0, 0, 0.6601], ["Bi", "1b", "1/3", "2/3", 0.1685]], "relaxed_in": "r²SCAN+rVV10", "starting_structure": "a calculated one from the Open Quantum Materials Database"}, "ground_state": {"method": "r²SCAN+rVV10", "program": "our DFT code", "energy_above_hull_meV_per_atom": 19, "magnetic_order": "none"}, "notes_on_the_results": {"notes": ["The basins leave out 2% of the cell, where the density is under 0.001 electrons per bohr³.", "The remaining notes are on the crystal's structure and ground state.", "Spin–orbit coupling takes the ground state's density of states at the Fermi level from 0.00 to 0.24 per eV per atom."]}, "run_times": {"this_property": ["Our DFT code, r²SCAN+rVV10 single point with Bader charges (8 atoms, 144 k-points): 56 s on 4 vCPUs (Intel Xeon)."]}}